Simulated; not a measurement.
{"formula": "Ba12MgAu5", "space_group": "Immm", "property": "electric field gradients and quadrupole couplings", "method": {"name": "r²SCAN", "program": "dft", "known_error": "These runs use the DFT code's usual PAW data, as the ground state did."}, "notes": ["The gradients are for atoms at rest. Vzz is the tensor's principal value of largest size. A coupling is the size of eQVzz/h, for the isotope's tabulated quadrupole moment Q (Stone, IAEA, INDC(NDS)-0833, 2021). A site's number counts its element's sites in the structure's order.", "Spin–orbit coupling is left out, which can move the gradients at and beside Au. In our tests it moved some heavy elements' by next to nothing, and Bi's in Bi₂Se₃ by over half.", "The gradients are those of the magnetic state, whose order, uneven filling of the orbitals or slight distortion can give a site a gradient or an asymmetry that the structure's symmetry forbids. Where it makes a site's atoms differ, the largest is given. An NQR line leaves out the hyperfine field of that order, which would split it.", "The remaining notes are on the crystal's structure and ground state.", "r²SCAN can give a metal moments that are too large, or that the real one lacks, and can choose the wrong order."], "caution": "Some of these results are doubtful; see the notes after them.", "values": {"sites": {"Ba1": {"Vzz_1e21_V_per_m2": -4.6, "asymmetry": 0.99, "isotope": "137Ba", "quadrupole_coupling_size_MHz": 26.2, "highest_NQR_line_MHz": 15.1}, "Ba2": {"Vzz_1e21_V_per_m2": -1.98, "asymmetry": 0.73, "isotope": "137Ba", "quadrupole_coupling_size_MHz": 11.3, "highest_NQR_line_MHz": 6.14}, "Ba3": {"Vzz_1e21_V_per_m2": -5.41, "asymmetry": 0.34, "isotope": "137Ba", "quadrupole_coupling_size_MHz": 30.9, "highest_NQR_line_MHz": 15.7}, "Mg": {"Vzz_1e21_V_per_m2": -0.25, "asymmetry": 0.76, "isotope": "25Mg", "quadrupole_coupling_size_MHz": 1.21, "highest_NQR_line_MHz": 0.333}, "Au1": {"Vzz_1e21_V_per_m2": -22.1, "asymmetry": 0.07, "Vzz_axis": "along a", "isotope": "197Au", "quadrupole_coupling_size_MHz": 292, "highest_NQR_line_MHz": 146}, "Au2": {"Vzz_1e21_V_per_m2": -14.8, "asymmetry": 0.66, "Vzz_axis": "along a", "isotope": "197Au", "quadrupole_coupling_size_MHz": 196, "highest_NQR_line_MHz": 105}, "Au3": {"Vzz_1e21_V_per_m2": -12.8, "asymmetry": 0.9, "Vzz_axis": "along b", "isotope": "197Au", "quadrupole_coupling_size_MHz": 169, "highest_NQR_line_MHz": 95.3}}}, "structure": {"cell": {"a": 10.943, "b": 11.735, "c": 12.192}, "sites": [["Ba", "8l", 0, 0.179, 0.283], ["Ba", "8m", 0.3162, 0, 0.1642], ["Ba", "8n", 0.2094, 0.3274, 0], ["Mg", "2a", 0, 0, 0], ["Au", "2c", 0.5, 0.5, 0], ["Au", "4h", 0, 0.3414, 0.5], ["Au", "4j", 0.5, 0, 0.376]], "relaxed_in": "r²SCAN", "starting_structure": "a calculated one from the Alexandria database"}, "ground_state": {"method": "r²SCAN", "program": "dft", "energy_above_hull_meV_per_atom": 28, "magnetic_order": "ferromagnetic", "kind_of_order_is_decided_in_this_method": false}, "notes_on_the_results": {"notes": ["By Löwdin's projections in the DFT code, Au1's d orbitals hold 9.72 electrons, and dxy + dx²−y² − (dxz + dyz)/2 − dz² is −0.02, with z along the axis of Vzz; Au2's d orbitals hold 9.69 electrons, and dxy + dx²−y² − (dxz + dyz)/2 − dz² is 0.00, with z along the axis of Vzz; Au3's d orbitals hold 9.71 electrons, and dxy + dx²−y² − (dxz + dyz)/2 − dz² is −0.02, with z along the axis of Vzz. These counts move charge from anions to cations, so they compare only between sites with like neighbours, and to about 0.03 electron. A positive imbalance makes Vzz more positive, but uneven p orbitals, which aren't counted, often outweigh it.", "The gradient at Au1, Au2 and Au3 is less sure than the known error says. Those of linear gold(I) were 11 to 38% too small, and those of square-planar gold(III) up to 1.9 mm/s off, most of all where the measured one is near zero.", "At Ba1, Ba2, Ba3 and Mg, a coarser mesh of k-points may change the gradient by up to a quarter, or by 0.04 × 10²¹ V/m² where it is small.", "Where the asymmetry is near 1, Vzz's sign and axis say little."]}, "run_times": {"this_property": ["r²SCAN single point with electric field gradients (18 atoms, 256 k-points, spin-polarised): 4.5 min on 16 vCPUs (Intel Xeon).", "r²SCAN single point with electric field gradients on a coarser k-mesh as a check (18 atoms, 108 k-points, spin-polarised): 6.5 min on 16 vCPUs (Intel Xeon).", "r²SCAN single point (18 atoms, 108 k-points, spin-polarised): 18 min on 16 vCPUs (Intel Xeon).", "Together these used 7.8 vCPU-hours."]}}